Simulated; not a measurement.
{"formula": "BaSb2Se4", "space_group": "Cmcm", "property": "orbital make-up of the electronic states", "method": {"name": "r²SCAN+rVV10, with Löwdin's projections of the states", "program": "our DFT code", "known_error": "In our tests on 61 crystals, our DFT code and VASP agreed within 0.05 eV on a centre and 1 point on a share nine times in ten, but another choice of orbitals often changes a share by 10 to 60% of itself, and typically moves a centre by 0.1 eV, or by 0.3 for an early metal's d and 0.7 for a metal's p."}, "notes": ["Our DFT code projects the states on free atoms' orbitals, made orthogonal by Löwdin's method, and our own script averages over energy, so counts and shares are approximate.", "A shell's centre is the mean energy of the middle 80% of its filled states, over all its element's atoms, and its marks are the means around their 10% and 90% points. Its count includes its share of the bonds, so a formally empty shell has one too.", "Energies are from the valence-band top, and states are counted down to −17 eV. A shell may have gaps between its marks, so its centre is a mean and needn't be a level. Weight in a distant band can pull a mark far out, and the centre too.", "The shares of the highest filled and the lowest empty state are means over any states that are degenerate with them. Those within 0.3 eV can differ, since a flatter band nearby can outweigh that state.", "The rest of the states lies in shells that aren't named, such as most elements' outer s, or in no orbital, as between the atoms. Most metals' empty p shells aren't projected on, so their neighbours' counts and shares take in part of that weight.", "The empty d shell of Ba is projected on for the shares, and not for the counts.", "The d shell of Ba is wide enough to take in part of the neighbours' states, so its weight in the filled states can be too high.", "These states are calculated without spin–orbit coupling, which would split Ba 5p, Sb 5p and Se 4p, and could mix or swap the make-up of the band edges.", "The remaining notes are on the crystal's structure and ground state.", "The ground state's two gaps alone don't show whether spin–orbit coupling has inverted the bands.", "With spin–orbit coupling a gap in r²SCAN+rVV10 is usually too narrow, unless the bands are inverted, so it needn't be nearer the real one than the gap without."], "caution": "The crystal's structure or ground state is in some doubt; see the notes after the results.", "structure": {"cell": {"a": 4.198, "b": 13.592, "c": 14.225}, "sites": [["Ba", "4c", 0, 0.1084, 0.25], ["Sb", "8f", 0, 0.3657, 0.0673], ["Se", "4a", 0, 0, 0], ["Se", "4c", 0, 0.4334, 0.25], ["Se", "8f", 0, 0.2676, 0.6121]], "relaxed_in": "r²SCAN+rVV10", "starting_structure": "a calculated one from the Alexandria database"}, "values": {"filled_shells": {"Ba 5p": {"electrons_per_atom": 6.0, "centre_eV": -13.12, "lower_mark_eV": -13.9, "upper_mark_eV": -12.3}, "Sb 5s": {"electrons_per_atom": 1.9, "centre_eV": -8.57, "lower_mark_eV": -12.8, "upper_mark_eV": -1.1}, "Sb 5p": {"electrons_per_atom": 2.4, "centre_eV": null, "lower_mark_eV": null, "upper_mark_eV": -2.4}, "Se 4p": {"electrons_per_atom": 4.8, "centre_eV": -2.57, "lower_mark_eV": -5.6, "upper_mark_eV": -0.9}}, "shares_within_0.3_eV_of_the_valence_band_top_percent": {"Se 4p": 69, "Sb 5s": 21, "Ba 5d": 4, "Sb 5p": 4, "the rest": 3}, "shares_within_0.3_eV_of_the_conduction_band_bottom_percent": {"Sb 5p": 56, "Se 4p": 23, "Sb 5s": 4, "Ba 5d": 4, "the rest": 13}, "shares_of_the_highest_filled_state_percent": {"Se 4p": 72, "Sb 5s": 22, "Sb 5p": 3, "the rest": 4}, "shares_of_the_lowest_empty_state_percent": {"Sb 5p": 60, "Se 4p": 21, "Sb 5s": 5, "the rest": 14}}, "ground_state": {"method": "r²SCAN+rVV10", "program": "our DFT code", "energy_above_hull_meV_per_atom": 77, "magnetic_order": "none"}, "notes_on_the_results": {"notes": ["Part of Sb 5p lies far down, among the s bands, which pull its lower mark down to −11.6 eV, and can pull its centre too, which comes out at −4.58 eV, so neither is given as a value.", "The highest energy at which Ba 5p holds most of the states is −12.86 eV, with no empty range between that and the next filled states.", "The remaining notes are on the crystal's structure and ground state.", "The crystal lies 77 meV per atom above another structure of this formula, a measured one (COD 7222959) in space group P2_1/c.", "In r²SCAN+rVV10, a gap as narrow as this crystal's is often half the real one, or less."]}, "run_times": {"this_property": ["Our DFT code, r²SCAN+rVV10 single point with density of states, 2 runs (14 atoms, 147 k-points, 784-point k-mesh for the density of states): 54 to 56 s each on 16 vCPUs (AMD EPYC).", "Of these, the runs added for the analysis of the shells (methods run: r²SCAN+rVV10) used 15 vCPU-minutes.", "Of these, the runs added for the analysis of the band edges (methods run: r²SCAN+rVV10) used 14 vCPU-minutes.", "A calculation may also rest on runs that weren't added for it."]}}